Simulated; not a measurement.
{"formula": "CdGeN2", "space_group": "Pna2_1", "property": "surface energy and band edges", "of": {"face": "(1 1 0)", "terminations": ["Cd, with N at 0.30 Å beneath it as cut", "CdN, with CdN at 0.38 Å beneath it as cut"]}, "method": {"name": "r²SCAN on a slab", "program": "dft"}, "notes": ["The cut breaks 8.3 Cd–N (2.25 to 2.27 Å) and 4.1 Ge–N (1.87 Å) bonds per nm², for the two new faces together.", "The slab's two sides differ, so its energy and stress are their means, and any pair of numbers is in the order of the terminations.", "The slab is bare and stoichiometric. A learned potential (PET-OMat) chose its cut.", "The remaining notes are on the crystal's structure and ground state.", "The gap in r²SCAN is typically 20 to 30% too narrow, by our tests."], "caution": "Some of these results are doubtful; see the notes after them.", "values": {"mean_surface_energy_J_per_m2": null, "ionisation_energy_eV": null, "electron_affinity_eV": null}, "structure": {"cell": {"a": 5.613, "b": 6.891, "c": 5.425}, "sites": [["Cd", "4a", 0.0789, 0.1236, 0], ["Ge", "4a", 0.0662, 0.6254, 0.0033], ["N", "4a", 0.0475, 0.5928, 0.3435], ["N", "4a", 0.1143, 0.1576, 0.4151]], "relaxed_in": "r²SCAN", "starting_structure": "a calculated one from the Materials Project", "slab": {"atoms": 80, "thickness_A": 21.8, "surface_cell": {"a": 5.43, "b": 8.89, "gamma": 90.0}}}, "ground_state": {"method": "r²SCAN", "program": "dft", "energy_above_hull_meV_per_atom": 0, "magnetic_order": "none"}, "notes_on_the_results": {"notes": ["As cut, the slab has an electric field inside, from a polar cut or from charge that passes between its sides, and it wasn't relaxed. Another termination of this face needn't have one. Such a field tilts a slab's levels, and makes its energy depend on its thickness. So its figures are unreliable, and none is given as a value."], "on_the_method": {"known_error": "None applies, since it gives no value."}}, "run_times": {"this_property": ["The learned potential PET-OMat, first guess at the structure, which DFT may not use (16 atoms): 8 s on 4 vCPUs (Intel Xeon).", "The learned potential PET-OMat, screening and relaxations of candidate slabs, 3 runs (at most 128 atoms): from 68 s (1 face) to 8.3 min (14 faces) on 16 vCPUs, summing to 12 min.", "r²SCAN relaxation in a fixed cell (32 atoms, 9 k-points, cell with vacuum, 6 steps): 45 s on 4 vCPUs (AMD EPYC 9R45).", "r²SCAN relaxation in a fixed cell, 7 runs (cell with vacuum): from 18 s (32 atoms, 9 k-points, 5 steps) to 1.9 min (80 atoms, 15 k-points, 5 steps) on 16 vCPUs (AMD EPYC), summing to 5.0 min.", "r²SCAN single point, 12 runs: from 22 s (32 atoms, 30 k-points, cell with vacuum) to 20 min (160 atoms, 35 k-points, cell with vacuum) on 16 vCPUs, summing to 38 min.", "r²SCAN single point, 11 runs: from 12 s (16 atoms, 4×4×4 k-mesh) to 80 s (32 atoms, 16 k-points, cell with vacuum) on 4 vCPUs, summing to 9.0 min.", "r²SCAN single point with band energies, 4 runs (cell with vacuum): from 66 s (48 atoms, 16 k-points, bands at 28 k-points) to 4.3 min (80 atoms, 24 k-points, bands at 22 k-points) on 16 vCPUs (AMD EPYC), summing to 8.1 min.", "r²SCAN single point with band energies, 2 runs (16 atoms, bands at 1 k-point): 13 s (36 k-points) and 21 s (90 k-points) on 4 vCPUs (AMD EPYC).", "HSE06 single point with band energies (16 atoms, 90 k-points, bands at 1 k-point): 72 s on 16 vCPUs (AMD EPYC).", "HSE06 single point, 4 runs (cell with vacuum): from 5.0 min (32 atoms, 9 k-points) to 23 min (48 atoms, 6 k-points) on 16 vCPUs (AMD EPYC), summing to 40 min.", "Together these used 28 vCPU-hours.", "These runs were for 6 cuts of its faces together."]}}